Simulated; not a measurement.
{"material": "Sc₃Si₅ on AlGaSb₂(110)", "family": "semiconductors under one contact", "design": {"semiconductor": "AlGaSb2", "face": "(110)", "contact": "Sc3Si5"}, "name": "Sc₃Si₅ on AlGaSb₂(110)", "semiconductor": "AlGaSb2", "semiconductor_face": "(110)", "contact": "Sc3Si5", "contact_structure": "AlB₂ type with ordered vacancies", "contact_space_group": "P-62m", "spin": "none, so any magnetic order is left out", "terminating_element": null, "segregated_element": null, "method": "Periodic cells of alternating semiconductor and contact, each with two interfaces and its own orientation of the contact, which takes the strain. The learned potential PET-MAD chose each cell's endings and arrangement. Our DFT code then relaxed all but the semiconductor's middle in r²SCAN (PAW, 480 eV). A barrier joins r²SCAN's Fermi level to the bulk's HSE06 band edges through the electrostatic potential in that middle, with spin–orbit coupling in the valence edge. It and the interface energy are means of the cell's two interfaces. The interface energy is against the bulk semiconductor and the strained contact, whose strain energy is the learned potential's, at the chemical potentials given, which are in the middle of any range that is left free, and against the pure element for any added atoms. That with no reservoir has each cell at the potentials that favour it least, of those that the two crystals allow with the difference between the two mixed elements held as given. A relaxation has settled once its forces are under 0.12 eV/Å and the next step promises under 0.03 eV, or once they are under 0.35 eV/Å and two steps have gained under 0.03 eV.", "check_against_measurements": {"summary": "The calculated electron barriers were compared with 84 published values, for cleanly laid metals and a few silicides on 16 semiconductors, and their difference between two semiconductors under one contact was 0.42 eV off (root mean square), or 0.38 eV without two partly finished cases. Diamond, SiC, GaN and ZnO were then set aside, as their barriers had been 0.6 to 1.2 eV off in separate checks of changing the contact, and on the other eleven it was 0.30 eV off, against 0.58 eV for predicting none, with barriers that were 0.16 eV too low on average, and nearly 0.4 eV on ZnS, ZnTe and CdTe. The difference between two contacts on one III–V crystal was worse than predicting none, and so was that between two nitrides or other such compounds on Si or Ge. On Ge, counting a later comparison, six of the seven contacts that were calculated under 0.35 eV measure 0.49 to 0.60. The ordered alloys, InAs, GaSb, AlSb, AlP, BP, BAs, BeTe, CdSe, the polar faces of CdS, compound contacts on any of these but Si and Ge, hole barriers, interface energies and the effect of changing the face are unchecked.", "properties": {"electron barrier": {"bar": "missed, with an error in a change of 0.42 eV, against a bar of 0.40 and 1.50 for predicting no change, once two partly finished cases are counted", "least_change_taken_as_resolved": "0.45 eV"}}, "failed": {"a barrier's change between two contacts on one III–V crystal": "an error in a change of 0.22 eV, against a bar of 0.40 and 0.17 for predicting no change", "a barrier's change between two nitrides or other such compounds on Si or Ge": "an error in a change of 0.36 eV, against a bar of 0.40 and 0.26 for predicting no change"}}, "notes": ["every interface is clean and at 0 K; the search lets the outer 3 to 4 Å of each crystal mix, which for a reactive metal can take up most or all of the contact, as that may be only 11 Å thick", "the search is short and can miss the lowest arrangement, and the barriers have no image lowering or band bending", "the k-mesh is shifted to leave out the zone's centre, so states at a band's very edge aren't sampled; a negative barrier means that the Fermi level lies in the band, and its size is rough", "VASP supplied the band edges' small steps from the k-mesh to the true extrema, and the spin–orbit shift", "the two mixed elements' chemical potentials differ as the energies of formation of AlSb and GaSb do, or as nearly as the contact allows", "AlGaSb₂ is an ordered crystal, which stands for the alloy with equal parts", "a parent compound's calculated gap is 0.2 to 0.4 eV too narrow, so this crystal's is probably narrower than the real alloy's"], "electron_barrier_eV": 0.39, "hole_barrier_eV": 0.46, "hse06_band_gap_eV": 0.85, "interface_energy_J_per_m2": 0.5, "interface_energy_with_no_reservoir_J_per_m2": 1.05, "values_are": "means over the cells", "cells_without_a_result": 0, "barrier_standard_error_eV": 0.08, "barrier_standard_error_is": "from the 0.14 eV by which such a contact's cells usually scatter", "chemical_potentials_against_the_elements_eV": {"Al": -0.3, "Ga": -0.23, "Sb": -0.23, "Sc": -0.86, "Si": -0.51}, "cells": [{"contact_face": "(11-20)", "contact_strains_percent": [-2.2, -3.0], "area_angstrom2": 80.4, "formula": "Al18Ga21Sb39Sc33Si41", "electron_barrier_eV": 0.31, "hole_barrier_eV": 0.54, "interface_energy_J_per_m2": 0.23, "k_mesh": [4, 4, 1], "largest_force_eV_per_angstrom": 0.036, "relaxation_settled": true, "thickest_mixed_layer_angstrom": 0.7, "contact_atoms": 74, "contact_atoms_over_3.6_angstrom_from_the_semiconductors": 52, "structure_from_the_learned_potential": {"lattice_angstrom": [[4.358, 6.152, 0.0], [-8.716, 6.152, 0.0], [-1.449, -1.616, 43.671]], "species": ["Si", "Si", "Si", "Si", "Si", "Si", "Si", "Si", "Si", "Si", "Sc", "Sc", "Sc", "Sc", "Sc", "Sc", "Si", "Ga", "Sb", "Sc", "Sc", "Sb", "Ga", "Ga", "Sb", "Al", "Sb", "Sb", "Al", "Al", "Sb", "Sb", "Sb", "Ga", "Ga", "Sb", "Ga", "Sb", "Al", "Sb", "Al", "Sb", "Al", "Ga", "Sb", "Ga", "Sb", "Ga", "Sb", "Sb", "Al", "Sb", "Al", "Sb", "Al", "Ga", "Sb", "Ga", "Sb", "Ga", "Sb", "Sb", "Al", "Sb", "Al", "Sb", "Al", "Ga", "Sb", "Ga", "Sb", "Ga", "Sb", "Al", "Sb", "Sb", "Al", "Al", "Sb", "Ga", "Sb", "Ga", "Ga", "Sb", "Sb", "Al", "Sb", "Sb", "Al", "Al", "Sb", "Sb", "Ga", "Ga", "Sc", "Sb", "Sb", "Ga", "Sc", "Sc", "Sc", "Sc", "Sc", "Sc", "Si", "Si", "Si", "Si", "Si", "Si", "Si", "Si", "Si", "Si", "Sc", "Sc", "Sc", "Sc", "Sc", "Sc", "Si", "Si", "Si", "Si", "Si", "Si", "Si", "Si", "Si", "Si", "Sc", "Sc", "Sc", "Sc", "Sc", "Sc", "Si", "Si", "Si", "Si", "Si", "Si", "Si", "Si", "Si", "Si", "Sc", "Sc", "Sc", "Sc", "Sc", "Sc"], "cartesian_positions_angstrom": [[-1.833, 5.118, -17.014], [0.304, 8.191, -16.944], [1.267, 2.804, -16.424], [-5.119, 7.491, -16.304], [3.592, 5.874, -16.323], [-2.927, 10.429, -16.287], [-3.303, 6.19, -15.452], [1.781, 7.092, -15.411], [-0.395, 4.11, -15.262], [-1.126, 9.26, -15.2], [-2.898, 3.555, -14.751], [-0.757, 6.69, -14.612], [2.148, 4.4, -14.557], [-5.888, 5.739, -14.442], [-0.117, 1.541, -14.336], [-3.636, 8.582, -14.189], [-4.121, 11.224, -14.068], [-3.466, 5.677, -12.996], [-6.477, 8.266, -12.523], [-0.319, 4.303, -12.413], [-0.544, 9.597, -12.354], [-2.206, 2.116, -12.149], [2.622, 5.609, -12.17], [-7.065, 5.467, -11.964], [-1.84, 7.208, -11.775], [-6.539, 9.19, -9.967], [-4.384, 10.873, -9.915], [-4.425, 4.665, -9.792], [-2.225, 9.15, -9.769], [-2.139, 3.252, -9.727], [0.115, 4.723, -9.668], [-6.526, 7.723, -7.698], [-2.14, 1.575, -7.649], [-4.34, 12.321, -7.642], [-4.416, 6.147, -7.598], [-2.221, 7.644, -7.595], [0.037, 6.242, -7.534], [-4.358, 4.62, -5.448], [-2.179, 9.228, -5.448], [-4.358, 10.772, -5.448], [2.179, 3.076, -5.448], [0.0, 4.62, -5.448], [-2.179, 3.076, -5.448], [-4.358, 6.152, -3.269], [-2.179, 7.684, -3.269], [4.358, 6.152, -3.269], [-6.537, 7.684, -3.269], [0.0, 6.152, -3.269], [2.179, 7.684, -3.269], [-4.358, 4.62, -1.09], [-2.179, 9.228, -1.09], [-4.358, 10.772, -1.09], [2.179, 3.076, -1.09], [0.0, 4.62, -1.09], [-2.179, 3.076, -1.09], [-4.358, 6.152, 1.09], [-2.179, 7.684, 1.09], [4.358, 6.152, 1.09], [-6.537, 7.684, 1.09], [0.0, 6.152, 1.09], [2.179, 7.684, 1.09], [-4.358, 4.62, 3.269], [-2.179, 9.228, 3.269], [-4.358, 10.772, 3.269], [2.179, 3.076, 3.269], [0.0, 4.62, 3.269], [-2.179, 3.076, 3.269], [-4.358, 6.152, 5.448], [-2.179, 7.684, 5.448], [4.358, 6.152, 5.448], [-6.537, 7.684, 5.448], [0.0, 6.152, 5.448], [2.179, 7.684, 5.448], [2.152, 3.09, 7.588], [-4.364, 10.733, 7.598], [-4.366, 4.579, 7.608], [-2.163, 3.085, 7.627], [-2.186, 9.188, 7.656], [-0.002, 4.653, 7.665], [4.311, 6.193, 9.693], [-6.537, 7.632, 9.703], [-4.364, 6.098, 9.782], [0.016, 6.192, 9.866], [-2.174, 1.591, 9.852], [-2.215, 7.663, 9.869], [2.123, 3.078, 11.79], [-4.404, 10.834, 11.892], [-4.367, 4.503, 11.919], [-2.27, 9.187, 12.067], [-2.076, 3.118, 12.055], [0.055, 4.732, 12.086], [-6.57, 7.502, 13.933], [-4.428, 5.689, 14.271], [-0.13, 0.175, 14.341], [-5.211, 9.85, 14.519], [-2.516, 8.055, 14.522], [-1.937, 2.43, 14.667], [0.664, 5.348, 14.754], [-2.255, 5.085, 16.235], [-0.058, 8.092, 16.346], [0.592, 3.011, 16.486], [-4.959, 7.026, 16.604], [2.666, 6.17, 16.604], [-2.739, 10.031, 16.71], [-7.671, 6.544, 17.114], [-5.446, 9.67, 17.17], [-0.004, 5.71, 17.629], [-4.449, 4.32, 17.704], [-2.243, 7.338, 17.809], [-2.217, 2.75, 17.79], [-0.418, 1.464, 18.593], [1.741, 4.515, 18.616], [-6.198, 5.559, 18.649], [-4.006, 8.608, 18.671], [-6.578, 8.11, 19.563], [-4.396, 11.196, 19.564], [-1.586, 9.22, 19.776], [-3.793, 6.125, 19.782], [1.504, 6.998, 19.73], [-0.654, 3.932, 19.751], [-3.302, 3.492, 20.004], [-1.141, 6.563, 20.007], [-6.552, 5.785, 21.027], [-4.376, 8.866, 21.025], [-0.072, 1.213, 20.993], [2.117, 4.28, 20.999], [-4.714, 4.488, 21.8], [-2.533, 7.563, 21.785], [-1.904, 2.496, 21.776], [0.278, 5.578, 21.777], [-0.041, 8.114, 22.742], [-2.218, 5.031, 22.736], [2.747, 6.138, 22.922], [0.567, 3.068, 22.929], [-2.813, 10.065, 22.959], [-4.993, 6.995, 22.957], [-7.656, 6.562, 23.372], [-5.482, 9.644, 23.386], [-2.233, 2.727, 24.2], [-0.049, 5.807, 24.195], [-4.394, 4.273, 24.23], [-2.202, 7.333, 24.214], [-0.408, 1.425, 24.942], [1.779, 4.525, 24.963], [-6.222, 5.564, 25.014], [-4.033, 8.616, 24.995], [-4.398, 11.151, 25.867], [-6.593, 8.139, 25.848], [-1.607, 9.21, 26.176], [-3.763, 6.163, 26.18], [1.504, 7.001, 26.147], [-0.659, 3.928, 26.123]]}, "structure_relaxed_in_r2scan": {"lattice_angstrom": [[4.358, 6.152, 0.0], [-8.716, 6.152, 0.0], [-1.406, -1.652, 43.743]], "species": ["Si", "Si", "Si", "Si", "Si", "Si", "Si", "Si", "Si", "Si", "Sc", "Sc", "Sc", "Sc", "Sc", "Sc", "Si", "Ga", "Sb", "Sc", "Sc", "Sb", "Ga", "Ga", "Sb", "Al", "Sb", "Sb", "Al", "Al", "Sb", "Sb", "Sb", "Ga", "Ga", "Sb", "Ga", "Sb", "Al", "Sb", "Al", "Sb", "Al", "Ga", "Sb", "Ga", "Sb", "Ga", "Sb", "Sb", "Al", "Sb", "Al", "Sb", "Al", "Ga", "Sb", "Ga", "Sb", "Ga", "Sb", "Sb", "Al", "Sb", "Al", "Sb", "Al", "Ga", "Sb", "Ga", "Sb", "Ga", "Sb", "Al", "Sb", "Sb", "Al", "Al", "Sb", "Ga", "Sb", "Ga", "Ga", "Sb", "Sb", "Al", "Sb", "Sb", "Al", "Al", "Sb", "Sb", "Ga", "Ga", "Sc", "Sb", "Sb", "Ga", "Sc", "Sc", "Sc", "Sc", "Sc", "Sc", "Si", "Si", "Si", "Si", "Si", "Si", "Si", "Si", "Si", "Si", "Sc", "Sc", "Sc", "Sc", "Sc", "Sc", "Si", "Si", "Si", "Si", "Si", "Si", "Si", "Si", "Si", "Si", "Sc", "Sc", "Sc", "Sc", "Sc", "Sc", "Si", "Si", "Si", "Si", "Si", "Si", "Si", "Si", "Si", "Si", "Sc", "Sc", "Sc", "Sc", "Sc", "Sc"], "cartesian_positions_angstrom": [[-1.876, 5.128, -17.058], [0.262, 8.208, -16.913], [1.203, 2.766, -16.468], [-5.116, 7.476, -16.4], [3.546, 5.89, -16.376], [-2.962, 10.466, -16.337], [-3.347, 6.204, -15.491], [1.739, 7.089, -15.378], [-0.447, 4.121, -15.361], [-1.183, 9.305, -15.219], [-2.95, 3.607, -14.773], [-0.815, 6.7, -14.693], [2.104, 4.34, -14.617], [-5.949, 5.829, -14.471], [-0.209, 1.578, -14.307], [-3.715, 8.61, -14.25], [-4.186, 11.265, -14.14], [-3.546, 5.752, -13.065], [-6.579, 8.38, -12.505], [-0.454, 4.507, -12.448], [-0.753, 9.725, -12.411], [-2.339, 2.388, -12.134], [2.043, 6.052, -12.709], [-7.202, 5.634, -12.023], [-1.884, 7.238, -11.818], [-6.452, 9.263, -9.94], [-4.208, 10.798, -9.891], [-4.368, 4.644, -9.792], [-2.135, 9.087, -9.675], [-2.086, 3.28, -9.619], [0.177, 4.738, -9.692], [-6.488, 7.738, -7.694], [-2.075, 1.529, -7.62], [-4.257, 12.283, -7.652], [-4.41, 6.13, -7.605], [-2.176, 7.578, -7.542], [0.089, 6.213, -7.54], [-4.358, 4.62, -5.448], [-2.179, 9.228, -5.448], [-4.358, 10.772, -5.448], [2.179, 3.076, -5.448], [0.0, 4.62, -5.448], [-2.179, 3.076, -5.448], [-4.358, 6.152, -3.269], [-2.179, 7.684, -3.269], [4.358, 6.152, -3.269], [-6.537, 7.684, -3.269], [0.0, 6.152, -3.269], [2.179, 7.684, -3.269], [-4.358, 4.62, -1.09], [-2.179, 9.228, -1.09], [-4.358, 10.772, -1.09], [2.179, 3.076, -1.09], [0.0, 4.62, -1.09], [-2.179, 3.076, -1.09], [-4.358, 6.152, 1.09], [-2.179, 7.684, 1.09], [4.358, 6.152, 1.09], [-6.537, 7.684, 1.09], [0.0, 6.152, 1.09], [2.179, 7.684, 1.09], [-4.358, 4.62, 3.269], [-2.179, 9.228, 3.269], [-4.358, 10.772, 3.269], [2.179, 3.076, 3.269], [0.0, 4.62, 3.269], [-2.179, 3.076, 3.269], [-4.358, 6.152, 5.448], [-2.179, 7.684, 5.448], [4.358, 6.152, 5.448], [-6.537, 7.684, 5.448], [0.0, 6.152, 5.448], [2.179, 7.684, 5.448], [2.146, 3.098, 7.597], [-4.371, 10.756, 7.592], [-4.367, 4.631, 7.612], [-2.18, 3.111, 7.614], [-2.181, 9.222, 7.638], [-0.009, 4.674, 7.662], [4.294, 6.234, 9.666], [-6.549, 7.664, 9.729], [-4.35, 6.168, 9.772], [-0.0, 6.211, 9.862], [-2.196, 1.614, 9.816], [-2.201, 7.725, 9.848], [2.071, 3.103, 11.832], [-4.468, 10.889, 11.855], [-4.352, 4.6, 11.902], [-2.283, 9.324, 12.009], [-2.097, 3.133, 12.027], [0.012, 4.778, 12.107], [-6.57, 7.515, 13.993], [-4.281, 5.86, 14.22], [-0.12, 0.161, 14.387], [-5.073, 9.784, 14.477], [-2.448, 8.196, 14.438], [-1.986, 2.374, 14.628], [0.73, 5.24, 14.812], [-2.28, 4.963, 16.297], [-0.055, 8.056, 16.365], [0.566, 2.947, 16.524], [-4.934, 6.961, 16.646], [2.713, 6.138, 16.637], [-2.735, 9.984, 16.754], [-7.648, 6.504, 17.166], [-5.444, 9.62, 17.183], [0.055, 5.638, 17.513], [-4.508, 4.298, 17.68], [-2.305, 7.308, 17.772], [-2.151, 2.631, 17.754], [-0.401, 1.411, 18.652], [1.738, 4.484, 18.615], [-6.196, 5.515, 18.709], [-4.014, 8.565, 18.701], [-6.58, 8.072, 19.538], [-4.396, 11.157, 19.544], [-1.61, 9.196, 19.806], [-3.812, 6.101, 19.817], [1.524, 6.948, 19.765], [-0.639, 3.892, 19.758], [-3.303, 3.456, 19.943], [-1.148, 6.535, 19.988], [-6.523, 5.739, 21.061], [-4.354, 8.817, 21.054], [-0.084, 1.195, 21.021], [2.08, 4.265, 21.006], [-4.671, 4.428, 21.802], [-2.502, 7.506, 21.786], [-1.933, 2.49, 21.768], [0.248, 5.563, 21.778], [-0.033, 8.078, 22.752], [-2.212, 4.995, 22.756], [2.716, 6.128, 22.958], [0.532, 3.061, 22.973], [-2.764, 10.012, 22.999], [-4.953, 6.93, 22.996], [-7.656, 6.531, 23.374], [-5.475, 9.608, 23.383], [-2.211, 2.68, 24.212], [-0.019, 5.76, 24.202], [-4.385, 4.241, 24.246], [-2.213, 7.315, 24.23], [-0.404, 1.392, 24.961], [1.791, 4.49, 24.975], [-6.205, 5.533, 25.0], [-4.034, 8.59, 24.995], [-4.394, 11.117, 25.833], [-6.571, 8.104, 25.843], [-1.638, 9.208, 26.249], [-3.782, 6.164, 26.248], [1.526, 6.929, 26.216], [-0.608, 3.881, 26.204]]}}, {"contact_face": "(10-11)", "contact_strains_percent": [-2.4, -2.4], "area_angstrom2": 80.4, "formula": "Al18Ga20Sb39Sc28Si39", "electron_barrier_eV": 0.41, "hole_barrier_eV": 0.44, "interface_energy_J_per_m2": 0.62, "k_mesh": [4, 2, 1], "largest_force_eV_per_angstrom": 0.047, "relaxation_settled": true, "thickest_mixed_layer_angstrom": 1.3, "contact_atoms": 67, "contact_atoms_over_3.6_angstrom_from_the_semiconductors": 41, "structure_from_the_learned_potential": {"lattice_angstrom": [[0.0, 6.152, 0.0], [-13.075, 0.0, 0.0], [-5.126, -3.033, 41.984]], "species": ["Sc", "Sc", "Si", "Si", "Si", "Si", "Sc", "Sc", "Si", "Si", "Sc", "Sc", "Si", "Si", "Si", "Si", "Sc", "Sc", "Ga", "Sc", "Sb", "Ga", "Sb", "Sb", "Sb", "Sb", "Al", "Sb", "Al", "Al", "Sb", "Ga", "Ga", "Ga", "Sb", "Sb", "Sb", "Al", "Sb", "Al", "Sb", "Al", "Ga", "Sb", "Ga", "Sb", "Ga", "Sb", "Sb", "Al", "Sb", "Al", "Sb", "Al", "Ga", "Sb", "Ga", "Sb", "Ga", "Sb", "Sb", "Al", "Sb", "Al", "Sb", "Al", "Ga", "Sb", "Ga", "Sb", "Ga", "Sb", "Al", "Al", "Sb", "Sb", "Sb", "Al", "Sb", "Sb", "Ga", "Ga", "Ga", "Sb", "Al", "Al", "Sb", "Al", "Sb", "Sb", "Sb", "Sb", "Ga", "Sc", "Sb", "Ga", "Sc", "Sc", "Ga", "Si", "Si", "Si", "Sc", "Sc", "Si", "Si", "Sc", "Sc", "Si", "Si", "Si", "Si", "Sc", "Sc", "Si", "Si", "Si", "Si", "Sc", "Sc", "Si", "Si", "Sc", "Sc", "Si", "Si", "Si", "Si", "Sc", "Sc", "Si", "Si", "Si", "Si", "Sc", "Sc", "Si", "Si", "Sc", "Sc", "Si", "Si", "Si", "Si"], "cartesian_positions_angstrom": [[-9.36, 6.076, -16.671], [-2.811, 3.082, -16.684], [-0.243, 2.358, -16.159], [-6.759, 5.276, -16.136], [-7.22, 1.439, -15.782], [-0.93, 4.708, -15.637], [-4.29, 0.149, -15.557], [-10.845, 3.237, -15.533], [-8.245, 3.819, -15.036], [-1.684, 0.878, -15.066], [-12.101, 0.231, -14.731], [-5.586, 3.322, -14.57], [-9.362, 1.342, -14.236], [-2.935, 4.446, -14.088], [-3.305, 2.116, -13.819], [-9.811, 5.17, -13.866], [-7.24, 6.077, -13.491], [-0.686, 3.118, -13.474], [-0.184, 5.849, -12.238], [-8.603, 3.146, -12.382], [-11.354, 1.949, -12.338], [-4.495, 5.68, -12.276], [-6.017, 1.972, -11.941], [-2.328, 1.238, -11.584], [-8.684, 4.799, -10.008], [-0.008, 4.613, -9.813], [-10.863, 3.143, -9.875], [-4.392, 4.645, -9.761], [-2.233, 3.113, -9.698], [-6.573, 3.154, -9.651], [-10.88, 1.559, -7.694], [-13.05, 6.156, -7.628], [-8.735, 6.138, -7.647], [-4.334, 0.033, -7.616], [-6.55, 1.503, -7.593], [-2.15, 1.533, -7.576], [-8.716, 4.62, -5.448], [-10.896, 3.076, -5.448], [-4.358, 4.62, -5.448], [-6.537, 3.076, -5.448], [0.0, 4.62, -5.448], [-2.179, 3.076, -5.448], [-8.716, 0.0, -3.269], [-10.896, 1.532, -3.269], [-4.358, 0.0, -3.269], [-6.537, 1.532, -3.269], [0.0, 0.0, -3.269], [-2.179, 1.532, -3.269], [-8.716, 4.62, -1.09], [-10.896, 3.076, -1.09], [-4.358, 4.62, -1.09], [-6.537, 3.076, -1.09], [0.0, 4.62, -1.09], [-2.179, 3.076, -1.09], [-8.716, 0.0, 1.09], [-10.896, 1.532, 1.09], [-4.358, 0.0, 1.09], [-6.537, 1.532, 1.09], [0.0, 0.0, 1.09], [-2.179, 1.532, 1.09], [-8.716, 4.62, 3.269], [-10.896, 3.076, 3.269], [-4.358, 4.62, 3.269], [-6.537, 3.076, 3.269], [0.0, 4.62, 3.269], [-2.179, 3.076, 3.269], [-8.716, 0.0, 5.448], [-10.896, 1.532, 5.448], [-4.358, 0.0, 5.448], [-6.537, 1.532, 5.448], [0.0, 0.0, 5.448], [-2.179, 1.532, 5.448], [-6.552, 3.118, 7.573], [-2.173, 3.075, 7.611], [-4.352, 4.618, 7.627], [-13.058, 4.594, 7.645], [-8.751, 4.618, 7.632], [-10.9, 3.033, 7.662], [-6.567, 1.564, 9.718], [-2.162, 1.492, 9.755], [-4.397, 0.049, 9.774], [-13.063, 6.116, 9.84], [-8.721, 6.16, 9.809], [-10.912, 1.532, 9.905], [-2.162, 3.134, 11.817], [-6.493, 3.082, 11.886], [-4.34, 4.627, 11.892], [-10.941, 3.157, 12.053], [-8.708, 4.606, 11.989], [-0.061, 4.79, 12.215], [-6.387, 1.231, 13.797], [-2.69, 1.938, 14.106], [-4.165, 5.667, 14.372], [-0.099, 3.076, 14.557], [-10.329, 2.034, 14.531], [-8.598, 5.869, 14.371], [-1.371, 6.084, 15.645], [-7.966, 3.271, 15.706], [-11.708, 5.095, 15.838], [-5.307, 2.122, 15.98], [-5.552, 4.448, 16.182], [-12.264, 1.286, 16.368], [-3.018, 3.329, 16.75], [-9.539, 0.304, 16.949], [-0.385, 3.902, 17.196], [-6.96, 1.141, 17.329], [-10.939, 3.197, 17.797], [-4.416, 0.17, 17.816], [-7.377, 4.979, 17.695], [-1.305, 1.531, 17.912], [-1.866, 5.356, 18.298], [-8.407, 2.632, 18.393], [-5.794, 3.167, 18.934], [-12.301, 6.105, 18.865], [-9.607, 5.129, 19.294], [-3.22, 2.184, 19.315], [-10.039, 1.32, 19.65], [-3.581, 4.503, 19.704], [-7.346, 0.281, 20.028], [-0.816, 3.323, 19.983], [-4.689, 0.717, 20.499], [-11.246, 3.823, 20.494], [-8.64, 3.272, 21.058], [-2.047, 0.237, 20.948], [-5.774, 4.544, 21.279], [-12.238, 1.493, 21.192], [-6.156, 2.233, 21.581], [-12.705, 5.318, 21.577], [-3.584, 3.076, 22.094], [-10.131, 6.147, 22.089], [-7.579, 5.286, 22.634], [-1.008, 2.205, 22.589], [-7.934, 1.441, 22.939], [-1.427, 4.529, 22.943], [-5.116, 0.219, 23.186], [-11.679, 3.316, 23.229], [-2.48, 0.704, 23.704], [-9.035, 3.764, 23.732], [-6.376, 3.342, 24.182], [0.161, 0.236, 24.189], [-3.621, 4.473, 24.51], [-10.124, 1.444, 24.479], [-4.037, 2.137, 24.816], [-10.492, 5.282, 24.833]]}, "structure_relaxed_in_r2scan": {"lattice_angstrom": [[0.0, 6.152, 0.0], [-13.075, 0.0, 0.0], [-5.118, -3.029, 41.829]], "species": ["Sc", "Sc", "Si", "Si", "Si", "Si", "Sc", "Sc", "Si", "Si", "Sc", "Sc", "Si", "Si", "Si", "Si", "Sc", "Sc", "Ga", "Sc", "Sb", "Ga", "Sb", "Sb", "Sb", "Sb", "Al", "Sb", "Al", "Al", "Sb", "Ga", "Ga", "Ga", "Sb", "Sb", "Sb", "Al", "Sb", "Al", "Sb", "Al", "Ga", "Sb", "Ga", "Sb", "Ga", "Sb", "Sb", "Al", "Sb", "Al", "Sb", "Al", "Ga", "Sb", "Ga", "Sb", "Ga", "Sb", "Sb", "Al", "Sb", "Al", "Sb", "Al", "Ga", "Sb", "Ga", "Sb", "Ga", "Sb", "Al", "Al", "Sb", "Sb", "Sb", "Al", "Sb", "Sb", "Ga", "Ga", "Ga", "Sb", "Al", "Al", "Sb", "Al", "Sb", "Sb", "Sb", "Sb", "Ga", "Sc", "Sb", "Ga", "Sc", "Sc", "Ga", "Si", "Si", "Si", "Sc", "Sc", "Si", "Si", "Sc", "Sc", "Si", "Si", "Si", "Si", "Sc", "Sc", "Si", "Si", "Si", "Si", "Sc", "Sc", "Si", "Si", "Sc", "Sc", "Si", "Si", "Si", "Si", "Sc", "Sc", "Si", "Si", "Si", "Si", "Sc", "Sc", "Si", "Si", "Sc", "Sc", "Si", "Si", "Si", "Si"], "cartesian_positions_angstrom": [[-9.331, 6.044, -16.594], [-2.792, 3.024, -16.58], [-0.236, 2.21, -16.092], [-6.754, 5.266, -16.069], [-7.192, 1.433, -15.734], [-0.679, 4.529, -15.722], [-4.317, 0.162, -15.474], [-10.889, 3.261, -15.429], [-8.242, 3.821, -14.987], [-1.68, 0.747, -14.995], [-12.048, 0.215, -14.694], [-5.563, 3.315, -14.545], [-9.334, 1.325, -14.208], [-2.789, 4.483, -14.087], [-3.294, 2.139, -13.786], [-9.814, 5.179, -13.78], [-7.236, 6.05, -13.454], [-0.683, 2.939, -13.441], [-0.483, 5.732, -12.429], [-8.621, 3.165, -12.354], [-11.285, 1.857, -12.311], [-4.533, 5.682, -12.226], [-6.024, 2.0, -11.936], [-2.404, 1.226, -11.517], [-8.68, 4.841, -10.007], [-0.023, 4.666, -9.884], [-10.881, 3.17, -9.902], [-4.407, 4.609, -9.725], [-2.201, 3.131, -9.653], [-6.607, 3.143, -9.641], [-10.892, 1.575, -7.71], [-13.05, 6.142, -7.65], [-8.751, 6.146, -7.634], [-4.342, 0.038, -7.615], [-6.566, 1.495, -7.584], [-2.149, 1.517, -7.563], [-8.716, 4.62, -5.448], [-10.896, 3.076, -5.448], [-4.358, 4.62, -5.448], [-6.537, 3.076, -5.448], [0.0, 4.62, -5.448], [-2.179, 3.076, -5.448], [-8.716, 0.0, -3.269], [-10.896, 1.532, -3.269], [-4.358, 0.0, -3.269], [-6.537, 1.532, -3.269], [0.0, 0.0, -3.269], [-2.179, 1.532, -3.269], [-8.716, 4.62, -1.09], [-10.896, 3.076, -1.09], [-4.358, 4.62, -1.09], [-6.537, 3.076, -1.09], [0.0, 4.62, -1.09], [-2.179, 3.076, -1.09], [-8.716, 0.0, 1.09], [-10.896, 1.532, 1.09], [-4.358, 0.0, 1.09], [-6.537, 1.532, 1.09], [0.0, 0.0, 1.09], [-2.179, 1.532, 1.09], [-8.716, 4.62, 3.269], [-10.896, 3.076, 3.269], [-4.358, 4.62, 3.269], [-6.537, 3.076, 3.269], [0.0, 4.62, 3.269], [-2.179, 3.076, 3.269], [-8.716, 0.0, 5.448], [-10.896, 1.532, 5.448], [-4.358, 0.0, 5.448], [-6.537, 1.532, 5.448], [0.0, 0.0, 5.448], [-2.179, 1.532, 5.448], [-6.542, 3.123, 7.585], [-2.164, 3.083, 7.618], [-4.344, 4.638, 7.64], [-13.048, 4.611, 7.646], [-8.737, 4.644, 7.641], [-10.884, 3.049, 7.665], [-6.549, 1.569, 9.73], [-2.141, 1.513, 9.77], [-4.37, 0.066, 9.8], [-13.045, 6.139, 9.834], [-8.707, 6.174, 9.833], [-10.895, 1.561, 9.922], [-2.115, 3.146, 11.844], [-6.473, 3.14, 11.862], [-4.292, 4.645, 11.919], [-10.886, 3.189, 12.085], [-8.668, 4.68, 12.045], [-0.028, 4.838, 12.223], [-6.312, 1.263, 13.753], [-2.658, 1.986, 14.148], [-4.179, 5.71, 14.425], [-0.07, 3.122, 14.537], [-10.371, 1.954, 14.517], [-8.387, 5.832, 14.521], [-1.407, 6.069, 15.682], [-7.947, 3.061, 15.689], [-11.743, 5.17, 15.823], [-5.335, 2.179, 16.009], [-5.788, 4.527, 16.318], [-12.329, 1.339, 16.408], [-3.058, 3.331, 16.795], [-9.613, 0.29, 16.942], [-0.379, 3.867, 17.18], [-6.936, 0.818, 17.239], [-10.809, 3.289, 17.699], [-4.303, 0.197, 17.74], [-7.87, 4.619, 17.955], [-1.397, 1.476, 17.956], [-1.854, 5.306, 18.299], [-8.362, 2.296, 18.343], [-5.802, 3.072, 18.83], [-12.35, 6.077, 18.838], [-9.773, 5.252, 19.37], [-3.244, 2.194, 19.329], [-10.143, 1.43, 19.656], [-3.612, 4.508, 19.66], [-7.391, 0.288, 20.005], [-0.861, 3.33, 19.984], [-4.696, 0.695, 20.452], [-11.241, 3.742, 20.449], [-8.56, 3.336, 20.906], [-2.013, 0.24, 20.877], [-5.776, 4.539, 21.227], [-12.324, 1.44, 21.21], [-6.14, 2.225, 21.508], [-12.681, 5.276, 21.516], [-3.582, 3.049, 22.023], [-10.134, 6.128, 22.044], [-7.574, 5.298, 22.576], [-1.036, 2.202, 22.557], [-7.936, 1.457, 22.85], [-1.396, 4.519, 22.859], [-5.158, 0.255, 23.183], [-11.702, 3.326, 23.195], [-2.472, 0.667, 23.626], [-9.024, 3.773, 23.636], [-6.332, 3.35, 24.072], [0.218, 0.261, 24.076], [-3.572, 4.506, 24.41], [-10.098, 1.446, 24.405], [-3.941, 2.181, 24.686], [-10.468, 5.285, 24.742]]}}, {"contact_face": "(10-11)", "contact_strains_percent": [-2.4, -2.4], "area_angstrom2": 80.4, "formula": "Al18Ga18Sb36Sc26Si33", "electron_barrier_eV": 0.44, "hole_barrier_eV": 0.41, "interface_energy_J_per_m2": 0.66, "rough_electron_barriers_at_the_semiconductors_upper_and_lower_faces_from_the_field_in_its_middle_eV": [0.3, 0.58], "k_mesh": [4, 2, 1], "largest_force_eV_per_angstrom": 0.095, "relaxation_settled": true, "thickest_mixed_layer_angstrom": 1.0, "contact_atoms": 59, "contact_atoms_over_3.6_angstrom_from_the_semiconductors": 35, "structure_from_the_learned_potential": {"lattice_angstrom": [[0.0, 6.152, 0.0], [-13.075, 0.0, 0.0], [1.853, 1.94, 38.468]], "species": ["Sc", "Sc", "Si", "Si", "Sc", "Sc", "Si", "Si", "Si", "Si", "Sc", "Sc", "Si", "Si", "Sc", "Ga", "Sb", "Sc", "Sc", "Sb", "Ga", "Sb", "Ga", "Sb", "Al", "Sb", "Sb", "Al", "Al", "Ga", "Ga", "Ga", "Sb", "Sb", "Sb", "Sb", "Al", "Sb", "Al", "Sb", "Al", "Ga", "Sb", "Ga", "Sb", "Ga", "Sb", "Sb", "Al", "Sb", "Al", "Sb", "Al", "Ga", "Sb", "Ga", "Sb", "Ga", "Sb", "Sb", "Al", "Sb", "Al", "Sb", "Al", "Ga", "Sb", "Ga", "Sb", "Ga", "Sb", "Sb", "Al", "Sb", "Sb", "Al", "Al", "Ga", "Ga", "Ga", "Sb", "Sb", "Sb", "Sb", "Sc", "Sb", "Sb", "Al", "Al", "Al", "Sc", "Sc", "Si", "Sc", "Sc", "Si", "Si", "Si", "Si", "Sc", "Sc", "Si", "Si", "Sc", "Sc", "Si", "Si", "Si", "Si", "Sc", "Sc", "Si", "Si", "Si", "Si", "Sc", "Sc", "Si", "Si", "Sc", "Sc", "Si", "Si", "Si", "Si", "Sc", "Sc", "Si", "Si", "Si", "Si"], "cartesian_positions_angstrom": [[-11.906, 4.934, -16.655], [-5.362, 1.874, -16.552], [-8.023, 1.294, -16.203], [-1.455, 4.5, -15.918], [-10.715, 1.782, -15.891], [-4.142, 4.942, -15.541], [-0.243, 0.624, -15.213], [-6.852, 3.735, -15.19], [0.076, 2.957, -14.995], [-6.508, 6.124, -14.91], [-9.062, 5.194, -14.703], [-2.482, 2.138, -14.582], [-5.016, 2.941, -13.841], [-11.344, 0.265, -13.667], [-8.47, 2.045, -13.647], [-4.359, 0.512, -13.257], [-11.107, 3.634, -13.263], [-0.763, 5.07, -13.083], [-6.4, 4.814, -12.432], [-1.698, 1.776, -11.927], [-8.982, 6.053, -11.935], [-6.406, 1.646, -11.702], [-12.162, 0.972, -11.38], [-4.316, 4.798, -10.014], [-11.086, 2.845, -9.947], [-13.006, 4.745, -9.936], [-8.782, 4.451, -9.811], [-2.193, 3.191, -9.766], [-6.355, 3.184, -9.532], [-4.327, 6.133, -7.69], [-8.789, 6.105, -7.66], [-0.0, 6.156, -7.646], [-10.907, 1.547, -7.613], [-2.166, 1.573, -7.631], [-6.556, 1.451, -7.56], [-8.716, 4.62, -5.448], [-10.896, 3.076, -5.448], [-4.358, 4.62, -5.448], [-6.537, 3.076, -5.448], [0.0, 4.62, -5.448], [-2.179, 3.076, -5.448], [-8.716, 0.0, -3.269], [-10.896, 1.532, -3.269], [-4.358, 0.0, -3.269], [-6.537, 1.532, -3.269], [0.0, 0.0, -3.269], [-2.179, 1.532, -3.269], [-8.716, 4.62, -1.09], [-10.896, 3.076, -1.09], [-4.358, 4.62, -1.09], [-6.537, 3.076, -1.09], [0.0, 4.62, -1.09], [-2.179, 3.076, -1.09], [-8.716, 0.0, 1.09], [-10.896, 1.532, 1.09], [-4.358, 0.0, 1.09], [-6.537, 1.532, 1.09], [0.0, 0.0, 1.09], [-2.179, 1.532, 1.09], [-8.716, 4.62, 3.269], [-10.896, 3.076, 3.269], [-4.358, 4.62, 3.269], [-6.537, 3.076, 3.269], [0.0, 4.62, 3.269], [-2.179, 3.076, 3.269], [-8.716, 0.0, 5.448], [-10.896, 1.532, 5.448], [-4.358, 0.0, 5.448], [-6.537, 1.532, 5.448], [0.0, 0.0, 5.448], [-2.179, 1.532, 5.448], [-13.074, 4.516, 7.576], [-10.837, 3.065, 7.617], [-8.696, 4.662, 7.615], [-4.378, 4.574, 7.615], [-2.218, 3.031, 7.648], [-6.565, 3.06, 7.668], [-13.036, 6.147, 9.604], [-8.61, 0.076, 9.774], [-4.534, 6.116, 9.768], [-10.835, 1.609, 9.833], [-2.229, 1.509, 9.854], [-6.491, 1.728, 10.019], [-8.384, 4.376, 11.652], [-12.985, 2.006, 11.686], [-0.044, 5.044, 12.147], [-4.91, 5.118, 12.324], [-2.864, 0.83, 12.639], [-10.731, 3.824, 12.663], [-5.308, 2.175, 12.664], [-8.497, 0.999, 13.068], [-2.421, 3.777, 13.266], [-11.172, 1.558, 13.722], [-7.186, 4.047, 14.29], [-0.669, 0.867, 14.473], [-9.904, 5.04, 14.741], [-3.35, 1.87, 14.904], [-9.416, 2.662, 15.033], [-2.942, 5.698, 15.148], [-12.146, 3.728, 15.46], [-5.647, 0.711, 15.366], [-8.272, 0.253, 15.764], [-1.727, 3.252, 15.939], [-10.89, 0.775, 16.436], [-4.331, 3.825, 16.514], [-0.75, 5.559, 16.674], [-7.206, 2.579, 16.626], [-0.291, 1.757, 17.066], [-6.798, 4.902, 16.921], [-2.84, 0.923, 17.589], [-9.39, 4.043, 17.454], [-11.959, 4.911, 18.057], [-5.407, 1.814, 18.037], [-11.565, 2.606, 18.356], [-5.047, 5.67, 18.376], [-1.288, 3.786, 18.71], [-7.858, 0.734, 18.558], [-3.942, 3.306, 19.186], [-10.489, 0.278, 19.119], [-0.028, 0.734, 19.683], [-6.605, 3.78, 19.548], [-2.861, 5.647, 19.97], [-9.391, 2.603, 19.855], [-2.474, 1.808, 20.284], [-8.988, 4.928, 20.137], [-5.035, 0.922, 20.786], [-11.558, 4.021, 20.753], [-1.034, 4.916, 21.314], [-7.606, 1.726, 21.15], [-0.657, 2.569, 21.641], [-7.137, 5.551, 21.569]]}, "structure_relaxed_in_r2scan": {"lattice_angstrom": [[0.0, 6.152, 0.0], [-13.075, 0.0, 0.0], [1.855, 1.949, 38.432]], "species": ["Sc", "Sc", "Si", "Si", "Sc", "Sc", "Si", "Si", "Si", "Si", "Sc", "Sc", "Si", "Si", "Sc", "Ga", "Sb", "Sc", "Sc", "Sb", "Ga", "Sb", "Ga", "Sb", "Al", "Sb", "Sb", "Al", "Al", "Ga", "Ga", "Ga", "Sb", "Sb", "Sb", "Sb", "Al", "Sb", "Al", "Sb", "Al", "Ga", "Sb", "Ga", "Sb", "Ga", "Sb", "Sb", "Al", "Sb", "Al", "Sb", "Al", "Ga", "Sb", "Ga", "Sb", "Ga", "Sb", "Sb", "Al", "Sb", "Al", "Sb", "Al", "Ga", "Sb", "Ga", "Sb", "Ga", "Sb", "Sb", "Al", "Sb", "Sb", "Al", "Al", "Ga", "Ga", "Ga", "Sb", "Sb", "Sb", "Sb", "Sc", "Sb", "Sb", "Al", "Al", "Al", "Sc", "Sc", "Si", "Sc", "Sc", "Si", "Si", "Si", "Si", "Sc", "Sc", "Si", "Si", "Sc", "Sc", "Si", "Si", "Si", "Si", "Sc", "Sc", "Si", "Si", "Si", "Si", "Sc", "Sc", "Si", "Si", "Sc", "Sc", "Si", "Si", "Si", "Si", "Sc", "Sc", "Si", "Si", "Si", "Si"], "cartesian_positions_angstrom": [[-11.89, 4.902, -16.603], [-5.351, 1.856, -16.502], [-8.039, 1.275, -16.234], [-1.468, 4.458, -15.948], [-10.738, 1.744, -15.902], [-4.163, 4.901, -15.585], [-0.29, 0.6, -15.225], [-6.831, 3.753, -15.181], [0.05, 2.932, -14.992], [-6.542, 6.114, -14.918], [-9.052, 5.206, -14.716], [-2.481, 2.116, -14.562], [-4.971, 2.999, -13.78], [-11.387, 0.2, -13.659], [-8.389, 2.023, -13.675], [-4.44, 0.498, -13.346], [-11.096, 3.666, -13.297], [-0.857, 4.961, -13.127], [-6.486, 4.803, -12.427], [-1.618, 1.834, -11.926], [-9.056, 6.112, -11.924], [-6.405, 1.657, -11.699], [-12.155, 0.959, -11.356], [-4.322, 4.831, -10.015], [-11.07, 2.838, -9.943], [-12.993, 4.776, -9.947], [-8.775, 4.458, -9.844], [-2.201, 3.214, -9.762], [-6.348, 3.199, -9.53], [-4.323, 6.14, -7.684], [-8.763, 6.087, -7.672], [0.016, 6.171, -7.635], [-10.884, 1.537, -7.608], [-2.16, 1.578, -7.633], [-6.551, 1.462, -7.563], [-8.716, 4.62, -5.448], [-10.896, 3.076, -5.448], [-4.358, 4.62, -5.448], [-6.537, 3.076, -5.448], [0.0, 4.62, -5.448], [-2.179, 3.076, -5.448], [-8.716, 0.0, -3.269], [-10.896, 1.532, -3.269], [-4.358, 0.0, -3.269], [-6.537, 1.532, -3.269], [0.0, 0.0, -3.269], [-2.179, 1.532, -3.269], [-8.716, 4.62, -1.09], [-10.896, 3.076, -1.09], [-4.358, 4.62, -1.09], [-6.537, 3.076, -1.09], [0.0, 4.62, -1.09], [-2.179, 3.076, -1.09], [-8.716, 0.0, 1.09], [-10.896, 1.532, 1.09], [-4.358, 0.0, 1.09], [-6.537, 1.532, 1.09], [0.0, 0.0, 1.09], [-2.179, 1.532, 1.09], [-8.716, 4.62, 3.269], [-10.896, 3.076, 3.269], [-4.358, 4.62, 3.269], [-6.537, 3.076, 3.269], [0.0, 4.62, 3.269], [-2.179, 3.076, 3.269], [-8.716, 0.0, 5.448], [-10.896, 1.532, 5.448], [-4.358, 0.0, 5.448], [-6.537, 1.532, 5.448], [0.0, 0.0, 5.448], [-2.179, 1.532, 5.448], [-13.089, 4.528, 7.565], [-10.859, 3.073, 7.612], [-8.701, 4.651, 7.607], [-4.392, 4.595, 7.635], [-2.238, 3.046, 7.643], [-6.56, 3.047, 7.682], [-13.038, 6.15, 9.594], [-8.628, 0.073, 9.751], [-4.562, 6.083, 9.838], [-10.847, 1.621, 9.824], [-2.24, 1.475, 9.815], [-6.507, 1.727, 10.046], [-8.451, 4.434, 11.716], [-13.009, 2.007, 11.697], [-0.059, 5.032, 12.099], [-4.887, 5.182, 12.454], [-2.85, 0.942, 12.576], [-10.789, 3.786, 12.654], [-5.243, 2.24, 12.747], [-8.386, 1.087, 13.063], [-2.408, 3.79, 13.31], [-11.145, 1.576, 13.722], [-7.164, 4.1, 14.307], [-0.683, 0.89, 14.478], [-9.884, 4.995, 14.719], [-3.336, 1.863, 14.899], [-9.364, 2.648, 15.08], [-2.923, 5.697, 15.163], [-12.105, 3.703, 15.5], [-5.614, 0.694, 15.437], [-8.276, 0.259, 15.756], [-1.708, 3.232, 15.95], [-10.903, 0.738, 16.415], [-4.337, 3.799, 16.503], [-0.723, 5.553, 16.682], [-7.175, 2.59, 16.638], [-0.265, 1.761, 17.052], [-6.778, 4.913, 16.902], [-2.816, 0.964, 17.592], [-9.367, 4.084, 17.447], [-11.94, 4.906, 18.046], [-5.384, 1.805, 18.036], [-11.544, 2.601, 18.361], [-5.033, 5.666, 18.371], [-1.257, 3.762, 18.726], [-7.821, 0.707, 18.559], [-3.94, 3.302, 19.177], [-10.481, 0.271, 19.105], [-0.07, 0.696, 19.623], [-6.654, 3.748, 19.479], [-2.877, 5.638, 19.952], [-9.411, 2.599, 19.834], [-2.49, 1.805, 20.268], [-9.001, 4.927, 20.124], [-5.05, 0.96, 20.766], [-11.585, 4.066, 20.746], [-1.062, 4.913, 21.296], [-7.626, 1.72, 21.132], [-0.686, 2.575, 21.596], [-7.15, 5.533, 21.538]]}}], "notes_on_the_results": {"notes": ["the search could add or remove atoms at the chemical potentials given, as if from a reservoir, and the interface energy includes what that gained; had the two crystals been their only source, with pure elements left over or the alloy's proportions shifted, the same cells would give 1.05 J/m², or less if those elements reacted in turn"]}, "run_times": ["structure search with the learned potential PET-MAD, 3 runs (131 to 152 atoms): 620 to 661 s each on 16 vCPUs (AMD EPYC, Intel Xeon).", "r²SCAN relaxation in our DFT code, 3 runs (131 to 152 atoms): 99 to 345 s each on 16 vCPUs (AMD EPYC, Intel Xeon).", "r²SCAN single point in our DFT code (152 atoms): 232 s on 60 vCPUs (AMD EPYC).", "r²SCAN single point in our DFT code, 2 runs (131 to 144 atoms): 75 to 106 s each on 16 vCPUs (AMD EPYC)."]}